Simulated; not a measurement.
{"formula": "Sr6Co(CN2)2N3", "space_group": "P2_12_12", "property": "surface energy and band edges", "of": {"face": "(1 1 0)", "terminations": ["1.5 Sr (out of 2 Sr), with N at 0.57 Å beneath it as cut", "0.5 Sr (out of 2 Sr), with Sr at 0.47 Å beneath it as cut"]}, "method": {"name": "r²SCAN on a slab, with HSE06 for the band edges that are marked so", "program": "dft"}, "notes": ["The cut shares one plane's atoms unevenly between the two sides, and a face that ends in a whole plane can have very different values.", "The slab's two sides differ, so its energy and stress are their means, and any pair of numbers is in the order of the terminations.", "The slab is bare and stoichiometric. A learned potential (PET-OMat) chose its cut and starting positions, from which r²SCAN relaxed it, with its middle held.", "The remaining notes are on the crystal's structure and ground state.", "r²SCAN can choose the wrong magnetic order, or give one to a crystal that really has none."], "caution": "Some of these results are doubtful; see the notes after them.", "values": {"mean_surface_energy_J_per_m2": null, "ionisation_energy_eV": null, "electron_affinity_eV": null}, "structure": {"cell": {"a": 9.853, "b": 14.619, "c": 3.856}, "sites": [["Sr", "4c", 0.0723, 0.3897, 0.4384], ["Sr", "4c", 0.0936, 0.8377, 0.9936], ["Sr", "4c", 0.2453, 0.559, 0.9385], ["Co", "2a", 0, 0, 0.5223], ["C", "4c", 0.2294, 0.2213, 0.6864], ["N", "2b", 0, 0.5, 0.9333], ["N", "4c", 0.136, 0.2498, 0.8688], ["N", "4c", 0.1659, 0.947, 0.5259], ["N", "4c", 0.1687, 0.694, 0.4675]], "relaxed_in": "r²SCAN", "starting_structure": "a calculated one from the Materials Project", "slab": {"atoms": 192, "thickness_A": 24.5, "surface_cell": {"a": 7.71, "b": 17.63, "gamma": 90.0}}}, "ground_state": {"method": "r²SCAN", "program": "dft", "energy_above_hull_meV_per_atom": 0, "magnetic_order": "antiferromagnetic"}, "notes_on_the_results": {"notes": ["The slab, or the cell that it's set against, may not have kept the crystal's state of spins and orbitals, since the slab has under a quarter of that cell's gap. So its figures are unreliable, and none is given as a value.", "The cut breaks 18.4 Sr–N (2.57 to 3.07 Å) and 2.2 Sr–C (2.73 to 2.79 Å) bonds per nm², besides 0.7 Sr–N (3.12 Å) contacts, for the two new faces together.", "The remaining notes are on the crystal's structure and ground state.", "Without a U, the gap in r²SCAN of a compound with moments on an open d shell can be several times too narrow."], "on_the_method": {"known_error": "None applies, since it gives no value."}}, "run_times": {"this_property": ["The learned potential PET-OMat, first guess at the structure, which DFT may not use (64 atoms): 18 s on 4 vCPUs (AMD EPYC).", "The learned potential PET-OMat, screening and relaxations of candidate slabs, 6 runs: from 13 s (at most 96 atoms) to 28 min (at most 200 atoms, 12 faces) on 16 vCPUs, summing to 45 min.", "r²SCAN single point, 15 runs (spin-polarised): from 55 s (64 atoms, 18 k-points) to 25 min (192 atoms, 6 k-points, cell with vacuum) on 16 vCPUs (AMD EPYC), summing to 1.8 h.", "r²SCAN single point, 4 runs (32 k-points, spin-polarised, cell with vacuum): from 25 min (128 atoms) to 54 min (192 atoms) on 32 vCPUs, summing to 2.8 h.", "r²SCAN relaxation in a fixed cell, 5 runs (spin-polarised, cell with vacuum): from 3.0 min (64 atoms, 6 k-points, 9 steps) to 13 min (128 atoms, 6 k-points, 12 steps) on 16 vCPUs (AMD EPYC), summing to 42 min.", "r²SCAN relaxation in a fixed cell, 3 runs (spin-polarised, cell with vacuum): from 14 min (192 atoms, 6 k-points, 8 steps) to 48 min (192 atoms, 15 k-points, 7 steps) on 32 vCPUs, summing to 78 min.", "r²SCAN single point with band energies, 3 runs (spin-polarised): from 28 s (64 atoms, 8 k-points, bands at 1 k-point) to 50 min (192 atoms, 8 k-points, bands at 17 k-points, cell with vacuum) on 16 vCPUs (AMD EPYC), summing to 59 min.", "HSE06 single point (64 atoms, 4 k-points, spin-polarised): 95 s on 32 vCPUs (AMD EPYC).", "HSE06 single point, 2 runs (128 atoms, spin-polarised, cell with vacuum): 22 min (3 k-points) and 23 min (6 k-points) on 32 vCPUs.", "HSE06 single point (64 atoms, 6 k-points, spin-polarised, cell with vacuum): 9.4 min on 16 vCPUs (AMD EPYC).", "Together these used 225 vCPU-hours.", "These runs were for 4 cuts of its faces together."]}}